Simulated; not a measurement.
{"formula": "Cs3K3MgF8", "space_group": "R-3m", "property": "relaxed structure and formation energy", "method": {"name": "r²SCAN", "program": "dft", "known_error": "On oxides and halides in our tests, it missed measured formation enthalpies by 0.07 eV per atom and volumes by 1% on average. Its competing phases and elements may have used any of our builds. Put on one zero, their energies agreed within 0.13 meV per atom in nine of ten, but about one magnetic run in fifty ended in another state."}, "notes": ["A learned potential took the relaxation's first steps, and DFT finished it. No distortion of lower symmetry was looked for, except any that an order of spins or orbitals brings, so the crystal may be unstable against one.", "The hull is built from a list of measured and predicted phases of these elements, in the same method. Most of those were relaxed by a learned potential and then loosely by DFT, which in a few left the potential's cell as it was.", "A label such as F1 counts that element's sites, in the structure's order.", "The formation energy is relative to bcc Cs, bcc K, hcp Mg and F₂ molecules.", "Our list of phases has no other structure of this formula, so none was compared.", "The gap of a halide in r²SCAN is typically 25 to 35% too narrow, by our tests."], "values": {"formation_energy_eV_per_atom": -3.055, "energy_above_hull_meV_per_atom": 64, "cohesive_energy_eV_per_atom": 3.94, "band_gap_eV": 5.44, "gap_is_direct": true, "least_direct_gap_eV": 5.44, "density_g_per_cm3": 3.47, "volume_Å3_per_atom": 22.11, "magnetic_order": "none", "dimensions_of_bonding": 3, "is_polar": false, "nearest_neighbours_Å": {"Mg–F": 2.05, "K–F": 2.61, "Cs–F": 2.91}, "neighbours": {"Cs": "6 F (2 at 2.91 and 4 at 2.95 Å)", "K": "6 F (2 at 2.61 and 4 at 2.73 Å)", "Mg": "6 F at 2.05 Å [MgF₆ octahedron]", "F1": "3 K at 2.61 Å and 3 Cs at 2.91 Å", "F2": "1 Mg at 2.05 Å, 2 K at 2.73 Å and 2 Cs at 2.95 Å"}, "shortest_distances_of_other_pairs_Å": {"Cs–Cs": 3.8, "K–K": 3.8, "K–Mg": 3.8, "Cs–K": 3.98, "Cs–Mg": 3.98}, "lowest_mixture_of_other_formulas": [{"formula": "K2MgF4", "space_group": "I4/mmm", "share_of_atoms": 0.467, "formation_energy_eV_per_atom": -3.397, "structure_is_from": "the Materials Project"}, {"formula": "CsF", "space_group": "Fm-3m", "share_of_atoms": 0.4, "formation_energy_eV_per_atom": -2.856, "structure_is_from": "the Materials Project"}, {"formula": "KF", "space_group": "Fm-3m", "share_of_atoms": 0.133, "formation_energy_eV_per_atom": -2.929, "structure_is_from": "the Materials Project"}], "energy_above_that_mixture_meV_per_atom": 64}, "structure": {"cell": {"a": 7.591, "c": 19.936}, "sites": [["Cs", "9d", 0.5, 0, 0.5], ["K", "9e", 0.5, 0, 0], ["Mg", "3a", 0, 0, 0], ["F", "6c", 0, 0, 0.2624], ["F", "18h", 0.1293, 0.8707, 0.0578]], "relaxed_in": "r²SCAN", "before_relaxation": {"source": "a calculated one from the Alexandria database", "space_group": "R-3m", "cell": {"a": 7.723, "c": 20.083}, "sites": [["Cs", "9d", 0.5, 0, 0.5], ["K", "9e", 0.5, 0, 0], ["Mg", "3a", 0, 0, 0], ["F", "6c", 0, 0, 0.2616], ["F", "18h", 0.1292, 0.8708, 0.0583]]}}, "notes_on_the_results": {"notes": ["No moments survive from a start with parallel spins.", "The band gap is direct, at Γ."]}, "run_times": {"relaxation_and_ground_state": ["The learned potential PET-MAD, first guess at the structure, which DFT may not use (15 atoms): 12 s on 4 vCPUs (AMD EPYC).", "r²SCAN single point, 2 runs (15 atoms): 16 s (3×3×3 k-mesh, spin-polarised) and 22 s (5×5×5 k-mesh) on 4 vCPUs (Intel Xeon).", "r²SCAN relaxation (15 atoms, 3×3×3 k-mesh, 4 steps): 18 s on 4 vCPUs (Intel Xeon).", "r²SCAN single point with band energies, 2 runs (15 atoms, 3×3×3 k-mesh): 15 s (bands at 10 k-points) and 16 s (bands at 39 k-points) on 4 vCPUs (Intel Xeon).", "Together these used 6.6 vCPU-minutes."]}}